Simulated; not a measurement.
{"formula": "PON3F2", "space_group": "P-1", "property": "refractive index and optical absorption", "method": {"name": "r²SCAN+rVV10 by independent particles, moved to HSE06's gap, without excitons, local fields, phonons or spin–orbit coupling", "program": "dft", "known_error": "In our tests on three crystals of molecules or rare-gas atoms the refractive index was 6 to 9% too high, partly because their relaxed cells are denser than the measured ones."}, "notes": ["Local fields, which are strong in a molecule or a molecular ion, would lower the index most along its bonds, and can halve the birefringence.", "The onsets rest on HSE06's gap, which is too narrow in such crystals, and leave out excitons, which lower a real edge and so take back much of that error, or reverse it. In our two tests, that gap lay 0.3 and 0.4 eV above the measured edge of absorption.", "The remaining notes are on the crystal's structure and ground state.", "In a crystal of molecules, the gap in r²SCAN+rVV10 was typically 35 to 45% narrower than by G₀W₀ in our tests."], "structure": {"cell": {"a": 5.431, "b": 5.567, "c": 12.426, "alpha": 97.84, "beta": 91.48, "gamma": 90.07}, "sites": [["P", "2i", 0.1707, 0.2269, 0.4229], ["P", "2i", 0.2429, 0.8845, 0.9008], ["O", "2i", 0.0936, 0.7685, 0.5605], ["O", "2i", 0.2495, 0.1168, 0.9704], ["N", "2i", 0.2395, 0.3084, 0.7099], ["N", "2i", 0.2469, 0.6332, 0.9567], ["N", "2i", 0.2546, 0.6469, 0.0567], ["N", "2i", 0.2616, 0.6363, 0.1461], ["N", "2i", 0.2852, 0.2841, 0.6215], ["N", "2i", 0.3622, 0.2587, 0.5286], ["F", "2i", 0.0202, 0.846, 0.8214], ["F", "2i", 0.2651, -0.0037, 0.3545], ["F", "2i", 0.2654, 0.4165, 0.355], ["F", "2i", 0.4497, 0.8441, 0.8184]], "relaxed_in": "r²SCAN+rVV10", "starting_structure": "a measured one from the Crystallography Open Database"}, "values": {"refractive_index_at_long_wavelengths": 1.62, "electronic_permittivity": 2.61, "refractive_index_at_589_nm": 1.64, "refractive_index_at_589_nm_by_polarisation": {"at 33° from b": 1.46, "at 32° from a": 1.48, "at 5° from c": 1.93}, "birefringence_at_long_wavelengths": 0.433, "birefringence_at_589_nm": 0.467, "abbe_number": 41, "onset_of_direct_absorption_at_1_per_μm_eV": 6.48, "onset_above_band_gap_eV": 0.1, "onset_of_direct_absorption_at_10_per_μm_eV": 6.56, "direct_absorption_at_589_nm_per_μm": 0, "efficiency_of_an_ideal_solar_cell_0.5_μm_thick_by_direct_absorption_percent": 0.0}, "ground_state": {"method": "r²SCAN+rVV10", "program": "dft", "energy_above_hull_meV_per_atom": 321, "magnetic_order": "none"}, "notes_on_the_results": {"notes": ["Every transition is moved up by 1.14 eV, which makes the least direct gap 6.41 eV, as in HSE06. The band gap in HSE06 is 6.38 eV, and without phonons nothing is absorbed between the two.", "The transition across r²SCAN+rVV10's least direct gap, at Γ, is forbidden or nearly so: its Kane energy 2|p|²/m is under 0.01 eV. The first transition at that point whose mean Kane energy is 1 eV or more lies 0.33 eV higher.", "The polarisations' onsets lie close together: their spread, from where one reaches 1 per μm to where all do, is 0.07 eV.", "Up to 13 eV, the mean ε₂, smoothed by 0.1 eV, has 5 peaks, of which the lowest in energy and the most prominent are 5.5 at 7.5 eV, 2.1 at 8.5 eV, 1.1 at 10.0 eV and 2.3 at 11.3 eV.", "The remaining notes are on the crystal's structure and ground state.", "Its volume ends 8% smaller than in the measured structure from which it began. The calculation leaves out thermal and zero-point expansion."]}, "run_times": {"this_property": ["HSE06 single point with band energies (28 atoms, 16 k-points, bands at 5 k-points): 18 s on 16 vCPUs (AMD EPYC).", "r²SCAN+rVV10 single point with independent-particle optics (28 atoms, 50 k-points, 161 bands, k·p interpolation between the k-points): 80 s on 16 vCPUs (Intel Xeon).", "r²SCAN+rVV10 single point with independent-particle optics (28 atoms, 50 k-points, 1 k-point for the optics, 52 empty bands): 19 s on 16 vCPUs (AMD EPYC).", "Together these used 31 vCPU-minutes."]}}